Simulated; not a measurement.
{"formula": "Ti4TaC5", "space_group": "I4/m", "property": "surface energy and work function", "of": {"face": "(1 1 0)", "termination": "TiC, with TiC at 0.97 Å and TaC at 1.95 Å beneath it as cut"}, "method": {"name": "r²SCAN on a slab", "program": "dft", "known_error": "In our r²SCAN tests, work functions were 0.2 eV too low on average and up to 0.7 (37 faces of 16 crystals), and five elements' mean surface energies within 21% of measurement; compounds' are untested."}, "notes": ["The surface stress is rough: in our test on one face of a metal, it went from 0.8 to 1.9 N/m with the mesh and the thickness.", "The cut breaks 37.7 Ti–Ti (3.06 to 3.10 Å), 28.2 Ti–C (2.16 to 2.19 Å) and 9.4 Ti–Ta (3.08 Å) bonds per nm², for the two new faces together.", "The slab is bare and stoichiometric. A learned potential (PET-OMat) chose its cut and starting positions, from which r²SCAN relaxed it. A reconstruction may have been missed, and no other thickness was tried.", "The values leave out spin–orbit coupling."], "structure": {"cell": {"a": 6.889, "c": 4.36}, "sites": [["Ti", "8h", 0.1986, 0.4009, 0], ["Ta", "2a", 0, 0, 0], ["C", "2b", 0, 0, 0.5], ["C", "8h", 0.1, 0.6985, 0]], "relaxed_in": "r²SCAN", "starting_structure": "a guess, made by putting other elements into another crystal's structure, and relaxing or resizing it with learned potentials", "slab": {"atoms": 30, "thickness_A": 14.6, "surface_cell": {"a": 4.36, "b": 5.34, "gamma": 65.9}}}, "values": {"surface_energy_J_per_m2": 2.65, "work_function_eV": 3.68, "tensile_surface_stress_averaged_over_directions_N_per_m": 0.2, "outer_atoms_move_out_from_slab_middle_A": {"Ti": -0.15, "C": -0.06}}, "ground_state": {"method": "r²SCAN", "program": "dft", "energy_above_hull_meV_per_atom": 0, "magnetic_order": "none"}, "run_times": {"this_property": ["The learned potential PET-OMat, first guess at the structure, which DFT may not use (10 atoms): 6 s on 4 vCPUs (AMD EPYC).", "The learned potential PET-OMat, screening and relaxations of candidate slabs, 3 runs (at most 112 atoms): from 28 s (1 face) to 1.9 min (14 faces) on 16 vCPUs (Intel Xeon), summing to 3.0 min.", "r²SCAN relaxation in a fixed cell, 3 runs (cell with vacuum): from 14 s (30 atoms, 54 k-points, 5 steps) to 35 s (30 atoms, 81 k-points, 4 steps) on 16 vCPUs, summing to 79 s.", "r²SCAN single point, 6 runs: from 24 s (10 atoms, 1,920 k-points) to 72 s (50 atoms, 64 k-points, cell with vacuum) on 16 vCPUs (Intel Xeon), summing to 4.0 min.", "Together these used 2.2 vCPU-hours.", "These runs were for 3 cuts of its faces together."]}}